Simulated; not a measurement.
{"formula": "Ag2HfS3", "space_group": "Cmce", "property": "refractive index and optical absorption", "method": {"name": "r²SCAN by independent particles, moved to HSE06's gap, without excitons, local fields, phonons or spin–orbit coupling", "program": "dft", "known_error": "In our tests on 54 crystals with direct gaps over 1.2 eV, it missed the refractive index measured below the gap by 3% on average, while Abbe numbers were about a quarter too high, and absorption near the edge was often only half the measured."}, "notes": ["The onsets share the error of HSE06's gap. In our tests on nine compounds of Cu with an early transition metal, HSE06 was usually too wide, by 0.3 eV on average, and in two such oxides of Ag it was within 0.25.", "Coordinates of k are in the reciprocal axes of the conventional cell.", "The remaining notes are on the crystal's structure and ground state.", "r²SCAN puts Cu's and Ag's filled d levels too high, so such a compound's gap is typically 0.6 to 1.1 eV too narrow, and can close."], "values": {"refractive_index_at_long_wavelengths": 2.88, "electronic_permittivity": 8.27, "refractive_index_at_589_nm": 3.28, "refractive_index_at_589_nm_by_polarisation": {"along a": 3.09, "along b": 3.34, "along c": 3.41}, "birefringence_at_long_wavelengths": 0.164, "birefringence_at_589_nm": 0.32, "abbe_number": null, "onset_of_direct_absorption_at_1_per_μm_eV": 2.31, "onset_above_band_gap_eV": 0.36, "onset_of_direct_absorption_at_10_per_μm_eV": 2.58, "direct_absorption_at_589_nm_per_μm": 0, "efficiency_of_an_ideal_solar_cell_0.5_μm_thick_by_direct_absorption_percent": 13.2}, "structure": {"cell": {"a": 11.469, "b": 6.66, "c": 12.773}, "sites": [["Ag", "8e", 0.25, 0.1003, 0.25], ["Ag", "8f", 0, 0.0245, 0.1842], ["Hf", "8d", 0.337, 0, 0], ["S", "8f", 0, 0.1137, 0.623], ["S", "16g", 0.174, 0.1727, 0.8962]], "relaxed_in": "r²SCAN", "starting_structure": "a measured one from the Crystallography Open Database"}, "ground_state": {"method": "r²SCAN", "program": "dft", "energy_above_hull_meV_per_atom": 7, "magnetic_order": "none"}, "notes_on_the_results": {"notes": ["Every transition is moved up by 0.63 eV, which makes the least direct gap 2.27 eV, as in HSE06. The band gap in HSE06 is 1.96 eV, and without phonons nothing is absorbed between the two.", "The transition across r²SCAN's least direct gap, at a point near k = (0.89, 0, 0), is weak: its Kane energy 2|p|²/m is 0.54 eV, as a mean over polarisations (0.00 along a, 1.6 along b and 0.00 along c). The first transition at that point whose mean Kane energy is 1 eV or more lies 0.84 eV higher.", "Some polarisation reaches 1 per μm at 2.27 eV, and at 2.57 eV all of them do, a spread of 0.30 eV. By axis, it is first reached at 2.57 eV along a, 2.27 eV along b and 2.36 eV along c.", "Up to 9 eV, the mean ε₂, smoothed, has peaks of 12 at 3.6 eV and 7.4 at 7.0 eV.", "The mean index rises by 0.6192 from 656 to 486 nm, for an Abbe number of 3.7, which doesn't count, since the crystal absorbs at or near those wavelengths.", "Sunlight (AM1.5G) offers 15.6 mA/cm² above the band gap of 1.96 eV, of which a film 500 nm thick on a mirror, with no reflection at its front, absorbs 8.7 by direct transitions. With only the radiative loss of a perfect absorber with that gap, a film's efficiency would be 13.2%. With so indirect a gap a real film also absorbs with a phonon's help, as silicon does, and could be far more efficient."]}, "run_times": {"this_property": ["HSE06 single point with band energies (24 atoms, 32 k-points, bands at 4 k-points): 52 s on 32 vCPUs (AMD EPYC).", "r²SCAN single point with independent-particle optics, 2 runs (24 atoms, 48 k-points): 63 s (1 k-point for the optics, 59 empty bands) and 29 min (114 empty bands) on 4 vCPUs (Intel Xeon).", "Together these used 2.5 vCPU-hours."]}}